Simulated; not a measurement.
{"formula": "CaYCuTe3", "space_group": "P2_1/m", "property": "Seebeck coefficient against doping and temperature", "of": {"carriers": "holes"}, "method": {"name": "Boltzmann equation at a constant relaxation time, on HSE06's bands with spin–orbit coupling, as our own script fitted them to its levels and r²SCAN's", "program": "The DFT code and BoltzTraP2 26.3.1", "known_error": "In our tests on 16 doped crystals with gaps under 1 eV in r²SCAN, it missed 66 measured coefficients by 20 μV/K in the median, and nine in ten by under 70. Our checks add no k-points between the lines that a note describes, so a value can occasionally be off by several times what they show, above all where many bands cross near an edge, as in a supercell."}, "notes": ["Each mass is that of one parabolic band with as many holes and the same conductivity or Seebeck coefficient. Those are of the holes alone, and count the undoped crystal's own among them.", "The values without an axis are for grains of all orientations side by side. In so low a symmetry the axes are the conductivity's principal ones, which are found anew at each doping and temperature.", "While one sign of carrier conducts, the coefficient depends on how the relaxation time changes with energy, and not on its length. The second set of values has scattering in proportion to the density of states, which in doped crystals missed measurements by more, nearly always falling short, and sometimes had the wrong sign.", "Doping only moves the Fermi level in the static crystal's bands, which is crude at 10²¹ per cm³. Phonon drag and polarons are left out, and whether the crystal can be so doped or so heated isn't calculated.", "The remaining notes are on the crystal's structure and ground state.", "r²SCAN+rVV10 puts Cu's and Ag's filled d levels too high, so such a compound's gap is typically 0.6 to 1.1 eV too narrow, and can close."], "caution": "Some of these results are doubtful; see the notes after them.", "structure": {"cell": {"a": 8.533, "b": 4.222, "c": 9.896, "beta": 102.46}, "sites": [["Ca", "2e", 0.1953, 0.25, 0.2737], ["Y", "2e", 0.6775, 0.25, 0.1677], ["Cu", "2e", 0.073, 0.25, 0.579], ["Te", "2e", 0.0748, 0.25, 0.8493], ["Te", "2e", 0.5844, 0.25, 0.8435], ["Te", "2e", 0.7567, 0.25, 0.4793]], "relaxed_in": "r²SCAN+rVV10", "starting_structure": "a calculated one from the Alexandria database"}, "values": {"net_doping_per_cm3": [1e+18, 1e+19, 1e+20, 1e+21], "seebeck_coefficient_microvolt_per_K": {"300 K": [446, 257, 114, 25], "600 K": [567, 371, 192, 50], "900 K": [495, 429, 240, 74]}, "seebeck_coefficient_with_scattering_by_density_of_states_microvolt_per_K": {"300 K": [370, 181, 48, 25], "600 K": [479, 285, 118, 35], "900 K": [330, 350, 172, 45]}, "seebeck_coefficient_by_axis_microvolt_per_K": {"best conducting": {"300 K": [448, 258, 113, 22], "600 K": [566, 370, 191, 44], "900 K": [513, 426, 237, 68]}, "second": {"300 K": [445, 256, 117, 28], "600 K": [566, 370, 191, 57], "900 K": [526, 429, 239, 81]}, "third": {"300 K": [430, 242, 114, 39], "600 K": [578, 384, 216, 70], "900 K": [259, 452, 272, 97]}}, "conductivity_over_relaxation_time_1e18_per_ohm_m_s": {"300 K": [0.055, 0.54, 4.7, 32], "600 K": [0.046, 0.45, 4.2, 30], "900 K": [0.046, 0.4, 3.8, 29]}, "conductivity_over_relaxation_time_by_axis_1e18_per_ohm_m_s": {"best conducting": {"300 K": [0.11, 1.0, 9.1, 61], "600 K": [0.089, 0.88, 8.2, 57], "900 K": [0.088, 0.77, 7.3, 53]}, "second": {"300 K": [0.048, 0.47, 4.1, 26], "600 K": [0.04, 0.39, 3.7, 26], "900 K": [0.039, 0.34, 3.3, 25]}, "third": {"300 K": [0.011, 0.1, 0.75, 8.8], "600 K": [0.0083, 0.082, 0.77, 8.5], "900 K": [0.012, 0.081, 0.79, 8.2]}}, "undoped_seebeck_coefficient_microvolt_per_K": {"600 K": -186, "900 K": -148}, "undoped_seebeck_coefficient_with_scattering_by_density_of_states_microvolt_per_K": {"600 K": -352, "900 K": -350}, "undoped_seebeck_coefficient_by_axis_microvolt_per_K": {"best conducting": {"600 K": -90, "900 K": -84}, "second": {"600 K": -560, "900 K": -413}, "third": {"600 K": 799, "900 K": 633}}, "undoped_conductivity_over_relaxation_time_1e18_per_ohm_m_s": {"600 K": 0.00083, "900 K": 0.028}, "undoped_conductivity_over_relaxation_time_by_axis_1e18_per_ohm_m_s": {"best conducting": {"600 K": 0.0014, "900 K": 0.047}, "second": {"600 K": 0.00087, "900 K": 0.029}, "third": {"600 K": 0.00019, "900 K": 0.0061}}, "undoped_carriers_of_each_sign_per_cm3": {"600 K": 7100000000000000.0, "900 K": 2.6e+17}, "fermi_level_below_the_valence_band_top_eV": {"300 K": [-0.07, 0.0, 0.1, 0.33], "600 K": [-0.2, -0.08, 0.06, 0.32], "900 K": [-0.36, -0.18, 0.01, 0.31]}, "conductivity_mass_in_electron_masses": {"300 K": [0.51, 0.52, 0.61, 0.88], "600 K": [0.62, 0.62, 0.67, 0.92], "900 K": [0.71, 0.71, 0.74, 0.98]}, "seebeck_mass_in_electron_masses": {"300 K": [0.69, 0.72, 0.91, 0.84], "600 K": [0.88, 0.89, 0.97, 0.85], "900 K": [0.94, 0.95, 0.97, 0.85]}, "highest_power_factor_over_relaxation_time_1e10_W_per_m_K2_s": {"300 K": 6.3, "600 K": 17, "900 K": 26}, "doping_at_that_power_factor_per_cm3": {"300 K": 2e+20, "600 K": 2e+20, "900 K": 3e+20}, "seebeck_coefficient_at_that_power_factor_microvolt_per_K": {"300 K": 89, "600 K": 140, "900 K": 162}, "with_a_coefficient_of_at_least_100_microvolt_per_K": {"highest_power_factor_over_relaxation_time_1e10_W_per_m_K2_s": {"300 K": 6.2}, "doping_at_that_power_factor_per_cm3": {"300 K": 1e+20}, "seebeck_coefficient_at_that_power_factor_microvolt_per_K": {"300 K": 101}}, "gap_of_these_bands_eV": 0.92}, "ground_state": {"method": "r²SCAN+rVV10", "program": "dft", "energy_above_hull_meV_per_atom": 18, "magnetic_order": "none"}, "notes_on_the_results": {"notes": ["The bands are r²SCAN's, corrected by a fit to HSE06's own levels at 36 k-points. Near the edges the fit misses a point that is left out of it by about 5 meV, on average.", "The bands have a gap of 0.92 eV, against a gap of 0.51 eV in r²SCAN with spin–orbit coupling. HSE06 was made self-consistent on a thin k-mesh, which can widen a narrow gap by about 0.05 eV.", "Within 0.3 eV of their top, the valence bands have maxima at Γ (one valley) and at Γ (one valley, 0.21 eV lower).", "The sums count the calculated bands' states within 1.2 eV of the band edges, with BoltzTraP2's limit on the Fermi function's argument (fd._FD_XMAX) set to 60. For the second set, our script finds the mean squared velocity at each energy in bins of 0.005 meV, on up to eight randomly shifted k-meshes.", "BoltzTraP2 interpolated the bands from 454 k-points that symmetry leaves distinct, and misses further points near the edges by about 1 meV. The crystal's lattice planes lie up to 9.7 Å apart, so each k-point near a band edge was put on a line of 12 across the zone, at right angles to those planes. As a check, the sums were repeated with lines of half as many, and with a Fourier series that is smoother from one line to the next, each time with other random shifts. That changes the given tables of Seebeck coefficients and conductivities by 1% or less, with a coefficient's size taken as at least 86 μV/K and at most 500.", "The undoped crystal's own electrons and holes change the coefficient by 10 μV/K or more up to 10¹⁸ per cm³ at 900 K, and the second set's often at heavier doping and lower temperature too. Those values hang on the gap, and on giving electrons and holes the same relaxation time.", "The undoped values hang on the gap, and the coefficient above all on the assumption that electrons and holes have the same relaxation time. At 600 K they hold only for a perfect crystal, since a real one's defects can outnumber so few carriers. At 300 K so few carriers cross the gap that they aren't given.", "The highest power factor is sought among the dopings of 10¹⁷ to 10²¹ per cm³ that give the coefficient the carriers' own sign, and leave the Fermi level within 0.5 eV of the gap. At 300 K its coefficient is under 100 μV/K in size, so the carriers' own conduction of heat would leave a poor thermoelectric."]}, "run_times": {"this_property": ["r²SCAN single point, 2 runs (12 atoms): 14 s (30 k-points) and 27 s (120 k-points) on 4 vCPUs (AMD EPYC).", "r²SCAN single point with band energies (12 atoms, 72 k-points, bands at 120 k-points): 20 s on 16 vCPUs (AMD EPYC).", "r²SCAN single point with band energies (12 atoms, 72 k-points, bands at 11 k-points): 25 s on 4 vCPUs (AMD EPYC).", "r²SCAN+SOC single point with band energies, 7 runs (12 atoms, 60 k-points): from 11 s (bands at 6 k-points) to 60 s (bands at 76 k-points) on 16 vCPUs, summing to 3.9 min.", "Gaussian-process model of a hybrid's correction to the bands, 3 runs: 1 to 2 s each on 4 vCPUs (AMD EPYC), summing to 4 s.", "HSE06+SOC single point with band energies, 3 runs (12 atoms, 12 k-points, light settings): from 2.1 min to 2.7 min (both of those: bands at 9 k-points) on 32 vCPUs (Intel Xeon), summing to 7.2 min.", "r²SCAN+SOC single point with band energies, 3 runs (12 atoms, 60 k-points, bands at 66 k-points): 51 to 68 s each on 16 vCPUs (Intel Xeon), summing to 2.9 min.", "BoltzTraP2, band interpolation and Boltzmann transport, 3 runs (12 atoms, 7 bands): from 9 s (376 irreducible k-points) to 11 s (454 irreducible k-points) on 4 vCPUs (AMD EPYC), summing to 29 s.", "BoltzTraP2, band interpolation and search for valleys (12 atoms, 7 bands, 262 irreducible k-points): 4 s on 4 vCPUs (AMD EPYC).", "Together these used 5.8 vCPU-hours."]}}